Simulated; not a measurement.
{"formula": "BaRhIrCu", "space_group": "R3m", "property": "electric field gradients and quadrupole couplings", "method": {"name": "r²SCAN", "program": "dft", "known_error": "These runs use the DFT code's usual PAW data, as the ground state did."}, "notes": ["The gradients are for atoms at rest. Vzz is the tensor's principal value of largest size. A coupling is the size of eQVzz/h, for the isotope's tabulated quadrupole moment Q (Stone, IAEA, INDC(NDS)-0833, 2021).", "Spin–orbit coupling is left out, which can move the gradients at and beside Ir. In our tests it moved some heavy elements' by next to nothing, and Bi's in Bi₂Se₃ by over half.", "The gradients are those of the magnetic state, whose order, uneven filling of the orbitals or slight distortion can give a site a gradient or an asymmetry that the structure's symmetry forbids. Where it makes a site's atoms differ, the largest is given. An NQR line leaves out the hyperfine field of that order, which would split it.", "The remaining notes are on the crystal's structure and ground state.", "The magnetic orders were compared without spin–orbit coupling, which is strong on Rh and Ir, and can change which is lowest.", "r²SCAN can give a metal moments that are too large, or that the real one lacks, and can choose the wrong order."], "caution": "Some of these results are doubtful; see the notes after them.", "structure": {"cell": {"a": 4.362, "c": 16.522}, "sites": [["Ba", "3a", 0, 0, 0], ["Rh", "3a", 0, 0, 0.1837], ["Ir", "3a", 0, 0, 0.5089], ["Cu", "3a", 0, 0, 0.8163]], "relaxed_in": "r²SCAN", "starting_structure": "a calculated one from the Alexandria database"}, "values": {"sites": {"Ba": {"Vzz_1e21_V_per_m2": -17.7, "asymmetry": 0.0, "isotope": "137Ba", "quadrupole_coupling_size_MHz": 101, "highest_NQR_line_MHz": 50.5}, "Rh": {"Vzz_1e21_V_per_m2": 4.39, "asymmetry": 0.0}, "Ir": {"Vzz_1e21_V_per_m2": 19.3, "asymmetry": 0.0, "Vzz_axis": "along c", "isotope": "191Ir", "quadrupole_coupling_size_MHz": 381, "highest_NQR_line_MHz": 191}, "Cu": {"Vzz_1e21_V_per_m2": 5.18, "asymmetry": 0.0, "isotope": "63Cu", "quadrupole_coupling_size_MHz": 27.5, "highest_NQR_line_MHz": 13.8}}}, "ground_state": {"method": "r²SCAN", "program": "dft", "energy_above_hull_meV_per_atom": 36, "magnetic_order": "ferromagnetic", "kind_of_order_is_decided_in_this_method": false}, "notes_on_the_results": {"notes": ["By Löwdin's projections in the DFT code, Ir's d orbitals hold 8.02 electrons, and dxy + dx²−y² − (dxz + dyz)/2 − dz² is −0.31, with z along the axis of Vzz. These counts move charge from anions to cations, so they compare only between sites with like neighbours, and to about 0.03 electron. A positive imbalance makes Vzz more positive, but uneven p orbitals, which aren't counted, often outweigh it.", "The gradient at Ir is less sure than the known error says.", "At Ba, Rh and Cu, a coarser mesh of k-points may change the gradient by up to a quarter, or by 0.04 × 10²¹ V/m² where it is small.", "The remaining notes are on the crystal's structure and ground state.", "The magnetic order is undecided, since the lowest states are too close to rank with confidence."]}, "run_times": {"this_property": ["r²SCAN single point with electric field gradients (4 atoms, 12,544 k-points, spin-polarised): 79 s on 16 vCPUs (Intel Xeon).", "r²SCAN single point with electric field gradients on a coarser k-mesh as a check (4 atoms, 5,324 k-points, spin-polarised): 5.2 min on 4 vCPUs (Intel Xeon).", "r²SCAN single point (4 atoms, 2,704 k-points, spin-polarised): 47 s on 16 vCPUs (AMD EPYC).", "Together these used 54 vCPU-minutes."]}}